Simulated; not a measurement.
{"formula": "RbSnP", "space_group": "P6_3mc", "property": "band gap", "method": {"name": "HSE06, without phonons or spin–orbit coupling, but for the values that name the coupling", "program": "dft", "known_error": "In our tests on 150 semiconductors to which it gave 1 to 4 eV, HSE06 missed the measured gap by 0.3 eV on average, and was up to about 1 eV too narrow in ionic ones."}, "notes": ["The change that spin–orbit coupling makes to the gap is from HSE06 made self-consistent with it."], "structure": {"cell": {"a": 4.024, "c": 13.229}, "sites": [["Rb", "2b", "1/3", "2/3", 0], ["Sn", "2a", 0, 0, 0.2263], ["P", "2b", "1/3", "2/3", 0.3207]], "relaxed_in": "r²SCAN+rVV10", "starting_structure": "a calculated one, made by putting other elements into a structure from the Materials Project or the Crystallography Open Database and relaxing it with the learned potential PET-OMat"}, "values": {"band_gap_eV": 1.3, "gap_type": "direct", "valence_top_at": "Γ", "conduction_bottom_at": "Γ", "least_direct_gap_eV": 1.3, "band_gap_with_spin_orbit_eV": 1.29, "least_direct_gap_with_spin_orbit_eV": 1.29}, "ground_state": {"method": "r²SCAN+rVV10", "program": "dft", "energy_above_hull_meV_per_atom": 0, "band_gap_eV": 1.05, "band_gap_with_spin_orbit_eV": 1.04, "magnetic_order": "none"}, "run_times": {"this_property": ["HSE06 single point with band energies, 2 runs (6 atoms): 5 s (32 k-points, bands at 1 k-point) and 15 s (98 k-points, bands at 4 k-points) on 16 vCPUs (AMD EPYC).", "HSE06+SOC single point with band energies (6 atoms, 32 k-points, bands at 1 k-point): 40 s on 16 vCPUs (AMD EPYC).", "Together these used 16 vCPU-minutes."]}}